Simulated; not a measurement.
{"formula": "ScAg4", "space_group": "I4/mmm", "property": "optical response and colour of a metal", "method": {"name": "r²SCAN", "program": "dft", "known_error": "In our tests on 21 metals, its reflectance near 633 nm missed the measured one by 4 percentage points in the median, but by 19 to 28 in copper, TiN and AuAl₂, and in an earlier test by 38 in VN."}, "notes": ["The spectrum is that of independent particles, without local fields or spin–orbit coupling. The free electrons' damping isn't calculated, but taken as 0.1 eV. The transitions between bands are smeared by 0.1 eV, and their lifetimes, which would smooth peaks and dips, are left out.", "A reflectance is a flat surface's at normal incidence, and the colour is that of its mirror reflection in daylight. They and ε are means over polarisations. The film is free-standing and has that mean ε, and the sunlight is AM1.5G. The sphere is far smaller than the wavelength, and a value for a range is a mean over photon energy. The dip is the lowest clear local minimum from 390 to 750 nm, and its place is only rough.", "r²SCAN puts the filled d bands of Ag too high, so any transitions from them begin too low, in a true metal by some tenths of an eV.", "The lowest plasmon is taken as the first energy at which ε₁ rises through zero with an ε₂ under 2, or under 5 if that zero is sharp. The strongest peak of energy loss can lie far higher. Over 8 eV ε₁ often grazes zero, so the plasmon can be many eV wide, and another zero could have counted. Its energy hasn't been tested against measurement."], "values": {"unscreened_plasma_energy_of_free_electrons_eV": 4.79, "least_unscreened_plasma_energy_over_polarisations_eV": 4.62, "polarisation_of_plasmon_and_onset": "none, as they are those of the mean ε", "lowest_plasmon_eV": 9.25, "interband_onset_eV": null, "reflectance_percent": {"450 nm": 52, "550 nm": 53, "633 nm": 52, "650 nm": 54}, "permittivity_at_633_nm": {"ε1": -3.8, "ε2": 15}, "dip_in_reflectance": {"wavelength_nm": 600, "reflectance_percent": 50}, "interband_ε2": {"0.5 eV": 28, "0.75 eV": 48, "1 eV": 36, "1.25 eV": 24, "1.5 eV": 22, "2 eV": 14, "3 eV": 10, "5 eV": 4.3}, "plasmonic_quality_−ε1/ε2_at_633_nm": 0.26, "colour_CIELAB": {"L*": 78, "a*": -2, "b*": 0, "C*": 2}, "sunlight_absorbed_by_an_opaque_piece_percent": 40, "daylight_through_a_10_nm_film_percent": 29, "width_of_hyperbolic_range_eV": 0.0, "absorption_of_a_small_sphere_in_water_um2_per_um3": {"400 to 700 nm": 19, "700 to 1350 nm": 6.1}, "mean_interband_ε2_from_800_to_2500_nm": 33}, "structure": {"cell": {"a": 3.502, "c": 14.842}, "sites": [["Sc", "2a", 0, 0, 0], ["Ag", "4e", 0, 0, 0.201], ["Ag", "4e", 0, 0, 0.3978]], "relaxed_in": "r²SCAN", "starting_structure": "a calculated one from the Alexandria database"}, "ground_state": {"method": "r²SCAN", "program": "dft", "energy_above_hull_meV_per_atom": 48, "magnetic_order": "none"}, "notes_on_the_results": {"notes": ["The free electrons' plasma energy is 4.79 eV (4.9 across c and 4.6 along c). With the transitions between bands, the lowest plasmon lies at 9.25 eV, where the mean ε₁ rises through zero and ε₂, with the free electrons' part, is 1.3.", "Up to 8 eV, the mean ε₂ of the transitions between bands has local peaks of 51 at 0.8 eV and 12 at 3.7 eV. It is already over 1 at 0.3 eV, the lowest energy that is looked at, so no onset is given. A clear window, in which it stays under 1 just above the plasmon, is looked for only where the plasmon lies under 5 eV.", "At 633 nm, by axis, ε is −0.78 + 11i across c and −9.9 + 21i along c. Depending on the polarisation, it reflects 46% across c and 65% along c, a contrast of 19 points.", "The absorption of a small sphere of it in water has no strong, clear peak between 0.5 and 5 eV, but rises to 97 μm² per μm³ by 5 eV. The sphere's plasmon needs ε₁ near −3.5 and a small ε₂.", "From 5.06 eV to 5.94 eV, ε₁ is negative for one polarisation and positive for another, and that is the widest of several such stretches. But to count as hyperbolic it has to be larger in size than ε₂ in both, and no such range is 0.05 eV wide. Within that stretch it comes nearest at 5.44 eV, where ε is −1.6 + 4.0i across c and 1.2 + 4.0i along c.", "The remaining notes are on the crystal's structure and ground state.", "The crystal's relaxation began in space group Immm with 5 atoms in the primitive cell, and ended within 0.03 Å of the higher symmetry of space group I4/mmm.", "The crystal lies 48 meV per atom above another structure of this formula, a measured one (COD 2105374) in space group I4/m."]}, "run_times": {"this_property": ["r²SCAN single point with independent-particle optics (5 atoms, 576 k-points, 33 empty bands, k·p interpolation between the k-points): 6.2 min on 4 vCPUs (AMD EPYC)."]}}